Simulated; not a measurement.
{"formula": "Ca5PtAu2", "space_group": "Pbam", "property": "plasma frequency and Fermi velocity", "method": {"name": "r²SCAN", "program": "The DFT code and BoltzTraP2 26.3.1", "known_error": "In our tests on 28 metals, its plasma frequencies missed the measured ones by 13% in the median and were mostly too high, most of all in the magnets Fe and FeSn, at 1.7 and 2.6 times the measured."}, "notes": ["BoltzTraP2 interpolated the bands from 234 irreducible k-points. The sums over the Fermi surface are at 300 K, without spin–orbit coupling. The plasma frequency is Drude's, unscreened. All electrons are taken to have one mean free path λ, which isn't calculated. Correlations that make electrons heavier are left out."], "structure": {"cell": {"a": 7.779, "b": 12.602, "c": 4.472}, "sites": [["Ca", "2a", 0, 0, 0], ["Ca", "4g", 0.1632, 0.2991, 0], ["Ca", "4h", 0.1734, 0.5897, 0.5], ["Pt", "2c", 0, 0.5, 0], ["Au", "4h", 0.0449, 0.8299, 0.5]], "relaxed_in": "r²SCAN", "starting_structure": "a calculated one from the Alexandria database"}, "values": {"plasma_frequency_eV": 3.03, "rms_fermi_velocity_1e5_m_per_s": 4.39, "resistivity_times_mean_free_path_1e-16_ohm_m2": 25.0, "lowest_plasma_frequency_eV": 2.55, "highest_plasma_frequency_eV": 3.27, "resistivity_times_mean_free_path_along_best_axis_1e-16_ohm_m2": 22.0, "resistivity_times_mean_free_path_along_worst_axis_1e-16_ohm_m2": 32.9}, "ground_state": {"method": "r²SCAN", "program": "dft", "energy_above_hull_meV_per_atom": 24, "magnetic_order": "none"}, "notes_on_the_results": {"notes": ["The plasma frequency is 3.27 eV along c, 3.22 along b and 2.55 along a, with a root mean square of 3.03. On their own k-mesh, these sums have 0.50 states per eV and atom at the Fermi level.", "The resistivity times λ is 22.0 × 10⁻¹⁶ Ω m² along c, 22.6 along b and 32.9 along a, with a harmonic mean of 25.0."]}, "run_times": {"this_property": ["r²SCAN single point with band energies, 5 runs (16 atoms, 120 k-points): from 19 s (bands at 42 k-points) to 39 s (bands at 320 k-points) on 16 vCPUs (AMD EPYC), summing to 2.3 min.", "BoltzTraP2, band interpolation and Boltzmann transport, 3 runs (16 atoms): from 2 s (9 bands, 234 irreducible k-points) to 3 s (9 bands, 100 irreducible k-points) on 4 vCPUs (AMD EPYC), summing to 8 s.", "Together these used 38 vCPU-minutes."]}}